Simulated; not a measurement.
{"formula": "CuIn3As2Te2", "space_group": "P-4m2", "property": "quasiparticle band gap", "method": {"name": "G₀W₀ from HSE06 with the DFT code's correction for the incomplete basis, without phonons or spin–orbit coupling", "program": "The DFT code, with the basis correction from", "known_error": "In our tests on 40 compounds of Cu, G₀W₀ from HSE06 with the basis correction and the self-energy's diagonal alone missed 27 measured band gaps by 0.2 eV on average (by 5% in the median) and by 0.9 at worst, and was too wide in 20 and too narrow in 7. It lay from 0.15 eV above to 0.96 eV above the 13 measured optical gaps, which excitons can lower, and differed from them by 14% in the median. Spin–orbit coupling was included in 1 of those tests."}, "notes": ["Spin–orbit coupling on In and Te can narrow the gap by tenths of an eV or more where their p or d states form a band edge, above all a degenerate one.", "The remaining notes are on the crystal's structure and ground state.", "r²SCAN+rVV10 puts Cu's and Ag's filled d levels too high, so such a compound's gap is typically 0.6 to 1.1 eV too narrow, and can close."], "structure": {"cell": {"a": 4.342, "c": 12.294}, "sites": [["Cu", "1a", 0, 0, 0], ["In", "1d", 0, 0, 0.5], ["In", "2f", 0.5, 0.5, 0.2555], ["As", "2g", 0, 0.5, 0.3774], ["Te", "2g", 0, 0.5, 0.8889]], "relaxed_in": "r²SCAN+rVV10", "starting_structure": "a calculated one, made by putting other elements into a structure from the Materials Project or the Crystallography Open Database and relaxing it with the learned potential PET-OMat"}, "values": {"band_gap_eV": 0.64, "gap_type": "direct", "valence_top_at": "Γ", "conduction_bottom_at": "Γ", "least_direct_gap_eV": 0.64, "numerical_error_eV": 0.25, "quasiparticle_weight_at_valence_top": 0.74, "quasiparticle_weight_at_conduction_bottom": 0.76, "gap_between_the_same_states_in_HSE06_eV": 0.5, "gap_between_the_same_states_with_bare_exchange_eV": 5.7, "band_gap_with_spin_orbit_eV": null}, "ground_state": {"method": "r²SCAN+rVV10", "program": "dft", "energy_above_hull_meV_per_atom": 1, "band_gap_eV": 0.0, "band_gap_with_spin_orbit_eV": 0.0, "magnetic_order": "none"}, "notes_on_the_results": {"notes": ["On 72 k-points, with the screening and the empty bands cut off at 100 eV, G₀W₀'s gap is an unconverged 0.47 eV between the final edge states. Extrapolating the mesh, from 36 and 72 points, changes that by +0.05 eV. The DFT code's own correction for the incomplete basis, taken from two further runs on that finer mesh, one without it and one with it and with the program's own choice of bands and screening cutoff, changes it by +0.12 eV. The numerical error is about ±0.25 eV, mostly from the basis. The basis's share of that error isn't measured for this crystal, but is taken as 40% of the correction, and at least 0.25 eV.", "The compact d levels of Cu converge very slowly with the basis in GW, so where they form a band edge, the gap rests on the DFT code's correction for that basis, and may be off by a few tenths of an eV.", "The gap with spin–orbit coupling isn't given. The coupling's effect is taken from r²SCAN's band edges, and without a hybrid the crystal has hardly any gap.", "As is usual, this G₀W₀ takes only the self-energy's diagonal, and linearises the quasiparticle equation. The weights Z are from the runs without the basis correction.", "The DFT code gives the quasiparticle levels and their correction for the basis, and our own scripts extrapolate them in k-points and interpolate them onto a denser mesh of k-points."]}, "run_times": {"this_property": ["G₀W₀@HSE06 quasiparticle energies with their ground state, 2 runs (8 atoms, 586 bands, 100 eV screening cutoff): 57 s (36 k-points) and 98 s (72 k-points) on 16 vCPUs (AMD EPYC).", "r²SCAN+rVV10 single point with band energies (8 atoms, 196 k-points, bands at 15 k-points): 22 s on 4 vCPUs (AMD EPYC).", "G₀W₀@HSE06 quasiparticle energies without the basis correction, with their ground state (8 atoms, 72 k-points, 586 bands, 100 eV screening cutoff): 4.7 min on 4 vCPUs (Intel Xeon).", "G₀W₀@HSE06 quasiparticle energies with the basis correction, with their ground state (8 atoms, 72 k-points, 360 bands, 100 eV screening cutoff): 4.9 min on 4 vCPUs (Intel Xeon).", "r²SCAN single point, 2 runs (8 atoms): 7 s (36 k-points) and 25 s (384 k-points) on 4 vCPUs.", "r²SCAN single point with band energies, 2 runs (8 atoms, 196 k-points): 15 s (bands at 121 k-points) and 18 s (bands at 328 k-points) on 16 vCPUs (AMD EPYC).", "r²SCAN single point with band energies (8 atoms, 196 k-points, bands at 10 k-points): 18 s on 4 vCPUs (Intel Xeon).", "Together these used 93 vCPU-minutes."]}}